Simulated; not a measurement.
{"formula": "Co2IrAl4", "space_group": "R-3m", "property": "Mössbauer parameters", "of": {"nucleus": "193Ir"}, "method": {"name": "r²SCAN", "program": "dft", "known_error": "These runs use the DFT code's usual PAW data, as the ground state did."}, "notes": ["The hyperfine field rests on the calculated magnetic order, leaves out its orbital and dipolar parts, which can be as large, and isn't given as a value. It has hardly been tested at this nucleus, and may be several times off.", "Spin–orbit coupling is left out, which can move the gradients at and beside Ir. In our tests it moved some heavy elements' by next to nothing, and Bi's in Bi₂Se₃ by over half.", "The gradients are those of the magnetic state, whose order, uneven filling of the orbitals or slight distortion can give a site a gradient or an asymmetry that the structure's symmetry forbids.", "The remaining notes are on the crystal's structure and ground state.", "r²SCAN puts the magnetic metals Cr, Fe and Co too low in energy beside many of their compounds, so one that has been made can seem unstable, most of all where that element is among its competing phases."], "caution": "The crystal's structure or ground state is in some doubt; see the notes after the results.", "values": {"sites": {"Ir": {"isomer_shift_mm_per_s": 0.15, "quadrupole_splitting_mm_per_s": 0.31, "Vzz_1e21_V_per_m2": 1.99, "asymmetry": 0.06, "Vzz_axis": "along c (towards a neighbouring Al)", "contact_hyperfine_field_T": null}}}, "structure": {"cell": {"a": 4.085, "c": 19.48}, "sites": [["Co", "6c", 0, 0, 0.2537], ["Ir", "3a", 0, 0, 0], ["Al", "6c", 0, 0, 0.1307], ["Al", "6c", 0, 0, 0.3836]], "relaxed_in": "r²SCAN", "starting_structure": "a calculated one from the Alexandria database"}, "ground_state": {"method": "r²SCAN", "program": "dft", "energy_above_hull_meV_per_atom": 136, "magnetic_order": "antiferromagnetic", "kind_of_order_is_decided_in_this_method": false}, "notes_on_the_results": {"notes": ["The parameters are for atoms at rest. Velocities are for the γ ray of 73 keV. The splitting has the sign of eQVzz, for the ground level's tabulated quadrupole moment Q of +751 mb (Stone, IAEA, INDC(NDS)-0833, 2021).", "At Ir, a coarser mesh of k-points changes the quadrupole splitting by 0.02 mm/s.", "At Ir the calculation gives a contact hyperfine field of size 9.7 T.", "By Löwdin's projections in the DFT code, Ir's d orbitals hold 8.20 electrons, and dxy + dx²−y² − (dxz + dyz)/2 − dz² is +0.04, with z along the axis of Vzz. These counts move charge from anions to cations, so they compare only between sites with like neighbours, and to about 0.03 electron. A positive imbalance makes Vzz more positive, but uneven p orbitals, which aren't counted, often outweigh it.", "The isomer shift is against Ir metal, from the density at the nucleus by a straight line that is fitted to the measured shifts of 7 sites. So few sites make the known error itself unsure, and five of them are complex ions, which we calculated in salts of our own choice.", "The remaining notes are on the crystal's structure and ground state.", "The magnetic order is undecided, since the lowest states are too close to rank with confidence. DFT often gives a metal weak moments that the real one lacks, so this one's may not be real."]}, "run_times": {"this_property": ["r²SCAN single point with electric field gradients (14 atoms, 1,008 k-points, spin-polarised): 3.8 min on 16 vCPUs (Intel Xeon).", "r²SCAN single point with electric field gradients on a coarser k-mesh as a check (14 atoms, 432 k-points, spin-polarised): 30 s on 16 vCPUs (Intel Xeon).", "r²SCAN single point (14 atoms, 432 k-points, spin-polarised): 39 s on 16 vCPUs (Intel Xeon).", "Together these used 79 vCPU-minutes."]}}